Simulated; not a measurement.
{"formula": "PdCuAs6", "space_group": "C2/m", "property": "plasma frequency and Fermi velocity", "method": {"name": "r²SCAN", "program": "The DFT code and BoltzTraP2 26.3.1", "known_error": "In our tests on 28 metals, its plasma frequencies missed the measured ones by 13% in the median and were mostly too high, most of all in the magnets Fe and FeSn, at 1.7 and 2.6 times the measured."}, "notes": ["BoltzTraP2 interpolated the bands from 1403 irreducible k-points. The sums over the Fermi surface are at 300 K, without spin–orbit coupling. The plasma frequency is Drude's, unscreened. All electrons are taken to have one mean free path λ, which isn't calculated. Correlations that make electrons heavier are left out."], "structure": {"cell": {"a": 12.197, "b": 8.648, "c": 8.622, "beta": 134.88}, "sites": [["Pd", "4e", 0.25, 0.25, 0], ["Cu", "4f", 0.25, 0.25, 0.5], ["As", "4i", 0.1411, 0, 0.7831], ["As", "4i", 0.1449, 0, 0.4983], ["As", "8j", 0.0021, 0.3558, 0.1453], ["As", "8j", 0.1446, 0.3564, 0.6432]], "relaxed_in": "r²SCAN", "starting_structure": "a calculated one from the Alexandria database"}, "values": {"plasma_frequency_eV": 2.91, "rms_fermi_velocity_1e5_m_per_s": 3.75, "resistivity_times_mean_free_path_1e-16_ohm_m2": 24.1, "lowest_plasma_frequency_eV": 2.74, "highest_plasma_frequency_eV": 3.13, "resistivity_times_mean_free_path_along_best_axis_1e-16_ohm_m2": 22.0, "resistivity_times_mean_free_path_along_worst_axis_1e-16_ohm_m2": 25.4}, "ground_state": {"method": "r²SCAN", "program": "dft", "energy_above_hull_meV_per_atom": 49, "magnetic_order": "none"}, "notes_on_the_results": {"notes": ["The plasma frequency is 3.13 eV at 9° from the normal to the bc plane, 2.84 at 9° from c and 2.74 along b, with a root mean square of 2.91. On their own k-mesh, these sums have 0.46 states per eV and atom at the Fermi level.", "The resistivity times λ is 22.0 × 10⁻¹⁶ Ω m² at 5° from the normal to the bc plane and 25.4 across that direction, with a harmonic mean of 24.1."]}, "run_times": {"this_property": ["r²SCAN single point with band energies, 8 runs (16 atoms, 180 k-points): from 20 s (bands at 205 k-points) to 2.2 min (bands at 702 k-points) on 16 vCPUs, summing to 5.9 min.", "BoltzTraP2, band interpolation and Boltzmann transport, 4 runs (16 atoms, 6 bands): from 3 s (78 irreducible k-points) to 12 s (1,403 irreducible k-points) on 4 vCPUs (AMD EPYC), summing to 22 s.", "Together these used 96 vCPU-minutes."]}}